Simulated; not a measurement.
{"formula": "Tb3FeGaS7", "space_group": "P6_3", "property": "lattice thermal conductivity", "of": {"temperature_K": 600}, "method": {"name": "the phonons' Boltzmann equation with three-phonon, four-phonon and isotope scattering but none by spins, and wave-like tunnelling between branches, on forces from r²SCAN", "program": "Our DFT code, phono3py 4.13 and FourPhonon 1.3, with our own scripts for the force constants", "known_error": "In our tests near 300 K, some in PBEsol, crystals that were too anharmonic for this method or had imaginary modes came out at 0.3 to 4 times the measured value."}, "notes": ["An element's sites are numbered in the order in which the structure lists them.", "Wavevectors q are in the reciprocal axes of the conventional cell.", "Our tests of these vibrations against measurement had no crystal with a partly filled 4f shell in the core.", "The remaining notes are on the crystal's structure and ground state.", "Tb is calculated as trivalent, with its 4f electrons held in the core, so their moment and levels are left out. Its PAW file is pslibrary's, regenerated with an added f projector that was set by agreement with VASP.", "r²SCAN can choose the wrong magnetic order, or give one to a crystal that really has none."], "caution": "Some of these results are doubtful; see the notes after them.", "values": {"conductivity_W_per_m_K": null}, "structure": {"cell": {"a": 9.642, "c": 6.147}, "sites": [["Tb", "6c", 0.1547, 0.3772, 0], ["Fe", "2a", 0, 0, 0.3263], ["Ga", "2b", "1/3", "2/3", 0.4248], ["S", "2b", "1/3", "2/3", 0.7899], ["S", "6c", 0.0891, 0.5685, 0.2682], ["S", "6c", 0.1022, 0.2375, 0.5858]], "relaxed_in": "r²SCAN", "starting_structure": "a measured one from the Crystallography Open Database"}, "ground_state": {"method": "r²SCAN", "program": "our DFT code", "energy_above_hull_meV_per_atom": 12, "magnetic_order_without_4f_moments": "antiferromagnetic", "kind_of_order_is_decided_in_this_method": false}, "notes_on_the_results": {"notes": ["The conductivity isn't settled, since at 600 K the calculated widths of its phonons are on average 12.3% of their frequencies, and we trust this perturbation theory only up to 8%. The fitted force constants give no imaginary phonon.", "The solution itself came to 0.56 W/(m K), as a mean over directions. That and the figures below may be far off, and count as no values. In our tests, crystals that were too anharmonic mostly came out at 0.4 to 0.9 times their measured conductivities, but CuI at 4 times. The force constants were fitted to the forces in 30 randomly displaced supercells, with Born charges found by perturbation theory in our DFT code with PBEsol+U, on the crystal as relaxed in that, with a U of 3.5 eV on Fe.", "By direction, the solution came to 0.48 W/(m K) in the plane of a and b, and 0.70 along c.", "The forces are those of the antiferromagnetic state that was calculated, at 0 K. Its spins then have less symmetry than the crystal, so the fit averages the force constants over their domains, and misses the harmonic forces by 2.5%. Heat that the spins carry is left out, and so is their scattering of phonons. That scattering would lower the lattice's part, above all where the spins are disordered. In our test at 300 K, MnF₂, MnO and MnTe, and NiO and Fe₂O₃ with a U, came out at 0.7 to 1.4 times their measured conductivities, but Cr₂O₃ at 3.4 times.", "The heat capacity is 1.96 MJ/(m³ K). In displacements as large as classical thermal motion's, the cubic forces are 26% of the harmonic ones. The strongest bonds set that figure, which says little of a loosely held atom. Over all the modes, most of which carry little heat, the phonons' widths are on average 12.3% of their frequencies. Four-phonon collisions make 23% of the scattering of those that carry the heat.", "Half of the heat is carried by phonons below 33 cm⁻¹, and nine tenths below 120, in a spectrum that reaches 397 and whose widest gap runs from 300 to 353. Half is carried by free paths of over 6.1 nm, in modes that hold 0.33% of the heat capacity. Half is carried by phonons that are faster than 2.1 km/s, and half by those that live longer than 2.5 ps. These medians follow whichever modes still carry the heat, so more scattering can raise them.", "By frequency, in steps of 20 cm⁻¹ from zero, the shares of the heat are 6, 53, 19, 9, 2, 2, 2, 2 and 2%, with 5% above 180. By branch, counted from the lowest at each wavevector, the first 6 carry 13, 27, 33, 2, 2 and 2%, and the other 66 together 21%.", "These are the 8 modes with the largest shares of the heat on this mesh of 225 wavevectors, each with its number of equivalent wavevectors, its frequency, speed and lifetime, and their joint share: branch 3 at q = (0, 0, 1/9), ×2, 27 cm⁻¹, 4.4 km/s, 20 ps, 16.9%; branch 3 at q = (1/5, 0, 1/9), ×12, 41 cm⁻¹, 3.5 km/s, 2.5 ps, 8.8%; branch 2 at q = (1/5, 0, 0), ×6, 20 cm⁻¹, 2.5 km/s, 6.5 ps, 7.3%; branch 3 at q = (1/5, 0, 0), ×6, 31 cm⁻¹, 3.5 km/s, 2.9 ps, 6.2%; branch 2 at q = (1/5, 0, 1/9), ×12, 23 cm⁻¹, 2.1 km/s, 3.8 ps, 5.0%; branch 2 at q = (0, 0, 1/9), ×2, 15 cm⁻¹, 2.3 km/s, 9.2 ps, 2.2%; branch 1 at q = (1/5, 0, 0), ×6, 16 cm⁻¹, 2.0 km/s, 3.0 ps, 2.1%; branch 2 at q = (1/5, 0, 2/9), ×12, 33 cm⁻¹, 2.1 km/s, 2.1 ps, 2.1%. The modes nearest Γ also stand for the longer waves that the mesh misses, so their shares, and those of the lowest frequencies, depend on the mesh. The four-phonon rates are sampled at random, so the lifetime and share of a mode that is scattered mostly that way can be far off.", "It would be 15% higher without four-phonon scattering, the same with one isotope of each element, and the same by relaxation times. Tunnelling between modes gives 55% of it, or 0.31 W/(m K), which is left out of the shares of the heat above. Our own correction for the longest sound waves, which phono3py's mesh samples poorly, gives 8% of the conductivity. In grains of 100 nm, whose walls scatter every phonon, it is 0.52 W/(m K), or 93% as much. That includes 0.31 W/(m K) of tunnelling, which was calculated again with the walls' scattering added to the modes' widths. Of the heat in those grains, tunnelling aside, half is carried below 37 cm⁻¹ and nine tenths below 133, and the lowest three branches carry 68%. With tunnelling, the conductivity within such a grain is 0.47 W/(m K) along a, 0.47 along b and 0.62 along c. Tunnelling isn't calculated again for the mean values without four-phonon scattering and with one isotope of each element, but is held at 0.31 W/(m K).", "By the fitted force constants, the lowest optical mode at Γ is 47 cm⁻¹, moving the atoms mostly perpendicular to c, with 89% of its kinetic energy on Tb and 11% on S; and the lowest mode of the waves that double the cell, at M, is 34 cm⁻¹, moving the atoms mostly perpendicular to c, with 70% of its kinetic energy on Tb and 20% on S (11% on S2). Under 40 cm⁻¹ the fit can be off by tens of cm⁻¹, and can hide a weak instability. A mode can be low because its atoms are heavy, so these shares needn't show which atom is held most loosely.", "At 600 K its phonons are strongly damped. Heat then also shifts their frequencies, which is left out, and can change the value by a third or more. The 4f levels of Tb, which scatter phonons and hold heat in a real crystal, are left out.", "A separate calculation of its harmonic spectrum, by frozen waves, found no imaginary mode at its own wavevectors.", "The remaining notes are on the crystal's structure and ground state.", "The magnetic order is undecided, since the states that were compared may fill their orbitals differently.", "A distortion to a lower symmetry strains the crystal by up to 0.5% and shifts atoms by up to 0.04 Å, which is averaged out in the structure that is given.", "Without a U, the gap in r²SCAN of a compound with moments on an open d shell can be several times too narrow."]}, "run_times": {"this_property": ["Drawing of randomly displaced supercells: 4 s on 4 vCPUs (AMD EPYC).", "Our DFT code, r²SCAN single point, 33 runs (spin-polarised): from 1.8 min (144 atoms, 2 k-points) to 63 min (240 atoms, 2×2×2 k-mesh) on 16 vCPUs, summing to 4.1 h.", "Our DFT code, r²SCAN single point (240 atoms, 2×2×2 k-mesh, spin-polarised): 25 min on 32 vCPUs (Intel Xeon).", "Our DFT code, PBEsol+U single point, 4 runs (spin-polarised): from 91 s (24 atoms, 90 k-points) to 5.6 min (48 atoms, 48 k-points) on 16 vCPUs (AMD EPYC), summing to 11 min.", "Our DFT code, PBEsol+U search for the lowest filling of the orbitals (48 atoms, 4 k-points, spin-polarised, light settings): 1.8 min on 16 vCPUs (AMD EPYC).", "Our DFT code, PBEsol+U relaxation (48 atoms, 12 k-points, spin-polarised, 8 steps): 10 min on 16 vCPUs (AMD EPYC).", "Our DFT code, PBEsol+U single point with band energies, 6 runs (24 atoms, 90 k-points, spin-polarised): from 89 s (bands at 15 k-points) to 2.6 min (bands at 108 k-points) on 16 vCPUs (AMD EPYC), summing to 13 min.", "Our DFT code, PBEsol+U DFPT permittivity and Born charges with their ground state (24 atoms, 36 k-points, 288-point k-mesh for the field's response in a reduced basis, spin-polarised): 17 min on 32 vCPUs (Intel Xeon).", "phono3py and FourPhonon, phonon Boltzmann transport with three-phonon scattering and randomly sampled four-phonon processes, after a fit of force constants to given forces (24 atoms, 225 three-phonon q-points): 4.4 min on 16 vCPUs (AMD EPYC).", "Together these used 98 vCPU-hours."]}}